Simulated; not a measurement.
{"formula": "Ca2MnO4", "space_group": "I4/mmm", "property": "refractive index and optical absorption", "method": {"name": "r²SCAN+U by independent particles, moved to HSE06's gap, without excitons, local fields, phonons or spin–orbit coupling", "program": "dft", "known_error": "We have no test on magnets, and in our tests on 54 other crystals with direct gaps over 1.2 eV, it missed the refractive index measured below the gap by 3% on average."}, "notes": ["In a magnet one shift for all transitions is crude, and those within an ion's own shell, which colour many such crystals, are missing.", "The onsets share the error of HSE06's gap. In our tests on 44 magnetic insulators of 3d metals, HSE06 missed the measured gap, mostly an edge of absorption, by 0.7 eV on average, and was usually too wide.", "The remaining notes are on the crystal's structure and ground state.", "A real form can lie above another if it is made at high pressure or temperature. DFT can also misrank two forms, as r²SCAN puts rutile above anatase, and hcp Co above bcc.", "In our tests on oxides, the gap in r²SCAN with a U missed measured ones by 0.5 eV on average, and was about as often too wide as too narrow.", "r²SCAN+U can choose the wrong magnetic order, or give one to a crystal that really has none."], "caution": "The crystal's structure or ground state is in some doubt; see the notes after the results.", "structure": {"cell": {"a": 3.692, "c": 11.815}, "sites": [["Ca", "4e", 0, 0, 0.3547], ["Mn", "2a", 0, 0, 0], ["O", "4c", 0, 0.5, 0], ["O", "4e", 0, 0, 0.1628]], "relaxed_in": "r²SCAN+U (U = 1.7 eV on Mn)", "starting_structure": "a calculated one from the Materials Project"}, "values": {"refractive_index_at_long_wavelengths": 2.19, "electronic_permittivity": 4.81, "refractive_index_at_589_nm": 2.31, "birefringence_at_long_wavelengths": 0.027, "birefringence_at_589_nm": 0.004, "abbe_number": null, "onset_of_direct_absorption_at_1_per_μm_eV": 2.87, "onset_above_band_gap_eV": 0.32, "onset_of_direct_absorption_at_10_per_μm_eV": 3.62, "direct_absorption_at_589_nm_per_μm": 0, "efficiency_of_an_ideal_solar_cell_0.5_μm_thick_by_direct_absorption_percent": 5.6}, "ground_state": {"method": "r²SCAN+U", "program": "dft", "energy_above_hull_meV_per_atom": 7, "magnetic_order": "antiferromagnetic"}, "notes_on_the_results": {"notes": ["Every transition is moved up by 1.15 eV, which makes the least direct gap 2.56 eV, as in HSE06. That is also its band gap.", "The transition across r²SCAN+U's least direct gap is forbidden or nearly so: its Kane energy 2|p|²/m is under 0.01 eV. The first transition at that point whose mean Kane energy is 1 eV or more lies 0.64 eV higher.", "Direct absorption that is under 1 per μm, but can still matter in a thick piece, begins at the least direct gap of 2.56 eV.", "Some polarisation reaches 1 per μm at 2.84 eV, and at 3.46 eV all of them do, a spread of 0.62 eV. By axis, it is first reached at 2.86 eV across c and 3.46 eV along c.", "Up to 10 eV, the mean ε₂, smoothed, has 5 peaks, of which the lowest in energy and the most prominent are 4.0 at 4.3 eV, 5.4 at 5.6 eV, 4.4 at 7.3 eV and 4.6 at 8.4 eV.", "The mean index rises by 0.1100 from 656 to 486 nm, for an Abbe number of 11.9, which doesn't count, since the crystal absorbs at or near those wavelengths.", "Sunlight (AM1.5G) offers 5.6 mA/cm² above the band gap of 2.56 eV, of which a film 500 nm thick on a mirror, with no reflection at its front, absorbs 2.7. With only the radiative loss of a perfect absorber with that gap, a film's efficiency would be 5.6%.", "The remaining notes are on the crystal's structure and ground state.", "The crystal lies 7 meV per atom above another structure of this formula, one from the Materials Project in space group I4_1/acd."]}, "run_times": {"this_property": ["HSE06 single point with band energies (14 atoms, 48 k-points, bands at 3 k-points, spin-polarised): 60 s on 16 vCPUs (AMD EPYC).", "r²SCAN+U single point with independent-particle optics, 2 runs (14 atoms, 256 k-points, spin-polarised): 12 s (1 k-point for the optics, 48 empty bands) and 9.7 min (68 empty bands) on 16 vCPUs (AMD EPYC).", "Together these used 2.9 vCPU-hours."]}}